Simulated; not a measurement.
{"formula": "Pt7BiSb2", "space_group": "I4/mmm", "property": "relaxed structure and formation energy", "method": {"name": "r²SCAN", "program": "dft", "known_error": "On compounds other than oxides and halides in our tests, it missed measured formation enthalpies by 0.06 eV per atom and volumes by 1.6% on average. Its competing phases and elements may have used any of our builds. Put on one zero, their energies agreed within 0.13 meV per atom in nine of ten, but about one magnetic run in fifty ended in another state."}, "notes": ["A learned potential took the relaxation's first steps, and DFT finished it. No distortion of lower symmetry was looked for, except any that an order of spins or orbitals brings, so the crystal may be unstable against one.", "The values with spin–orbit coupling rest on a further run, with no atom moved. All the others leave it out. In our tests on four compounds of Pb, formation energies lay 0.12 eV per atom below measured enthalpies on average without the coupling, and 0.03 below with it.", "The hull is built from a list of measured and predicted phases of these elements, in the same method. Most of those were relaxed by a learned potential and then loosely by DFT, which in a few left the potential's cell as it was.", "In our tests the cohesive energies of 22 transition metals missed by 0.4 eV per atom on average, and a compound carries its elements' errors in proportion.", "Without spin–orbit coupling, which lowers free atoms of Tl, Pb, Bi and Po, the cohesive energy is too high.", "The states at the Fermi level are averaged over about 0.1 eV.", "A label such as Pt1 counts that element's sites, in the structure's order.", "The formation energy is relative to fcc Pt, rhombohedral Bi and rhombohedral Sb.", "Our list of phases has no other structure of this formula, so none was compared."], "values": {"formation_energy_eV_per_atom": -0.202, "energy_above_hull_meV_per_atom": 65, "cohesive_energy_eV_per_atom": 4.92, "band_gap_eV": 0.0, "states_at_fermi_level_per_eV_per_atom": 0.28, "unenhanced_sommerfeld_coefficient_mJ_per_K2_per_mol_of_atoms": 0.66, "density_g_per_cm3": 16.13, "volume_Å3_per_atom": 18.71, "magnetic_order": "none", "formation_energy_with_spin_orbit_eV_per_atom": -0.119, "band_gap_with_spin_orbit_eV": 0.0, "states_at_fermi_level_with_spin_orbit_per_eV_per_atom": 0.32, "dimensions_of_bonding": 3, "is_polar": false, "nearest_neighbours_Å": {"Pt–Sb": 2.67, "Pt–Bi": 2.81}, "neighbours": {"Pt1": "4 Bi at 2.81 Å and 8 Pt at 3.01 Å [cuboctahedron]", "Pt2": "4 Sb at 2.73 Å and 4 Pt at 2.81 Å", "Pt3": "2 Sb at 2.67 Å, 6 Pt (4 at 2.81 and 2 at 3.01 Å) and 2 Bi at 3.01 Å", "Bi": "12 Pt (4 at 2.81 and 8 at 3.01 Å) [cuboctahedron]", "Sb": "8 Pt (4 at 2.67 and 4 at 2.73 Å) [distorted cube]"}, "shortest_distances_of_other_pairs_Å": {"Bi–Bi": 3.97, "Sb–Sb": 3.97}, "lowest_mixture_of_other_formulas": [{"formula": "Pt5Sb2", "space_group": "Cmcm", "share_of_atoms": 0.7, "formation_energy_eV_per_atom": -0.302, "structure_is_by_analogy": true}, {"formula": "PtBi", "space_group": "P6_3/mmc", "share_of_atoms": 0.2, "formation_energy_eV_per_atom": -0.277, "structure_is_from": "the Materials Project"}, {"formula": "Pt", "share_of_atoms": 0.1}], "energy_above_that_mixture_meV_per_atom": 65}, "structure": {"cell": {"a": 3.975, "c": 23.687}, "sites": [["Pt", "2a", 0, 0, 0], ["Pt", "4d", 0, 0.5, 0.25], ["Pt", "8g", 0, 0.5, 0.0956], ["Bi", "2b", 0, 0, 0.5], ["Sb", "4e", 0, 0, 0.1709]], "relaxed_in": "r²SCAN", "before_relaxation": {"source": "a calculated one from the Alexandria database", "space_group": "I4/mmm", "cell": {"a": 4.019, "c": 23.782}, "sites": [["Pt", "2a", 0, 0, 0], ["Pt", "4d", 0, 0.5, 0.25], ["Pt", "8g", 0, 0.5, 0.0952], ["Bi", "2b", 0, 0, 0.5], ["Sb", "4e", 0, 0, 0.1708]]}}, "notes_on_the_results": {"notes": ["No lower state came from starting with parallel spins."]}, "run_times": {"relaxation_and_ground_state": ["The learned potential PET-MAD, first guess at the structure, which DFT may not use (10 atoms): 16 s on 4 vCPUs (AMD EPYC).", "r²SCAN single point, 5 runs (10 atoms): from 8 s (243 k-points, light settings) to 15 s (675 k-points) on 4 vCPUs (AMD EPYC), summing to 63 s.", "r²SCAN relaxation (10 atoms, 200 k-points, 5 steps): 16 s on 4 vCPUs (AMD EPYC).", "r²SCAN single point with band energies (10 atoms, 256 k-points, bands at 119 k-points): 6 s on 16 vCPUs (AMD EPYC).", "r²SCAN single point with density of states (10 atoms, 144 k-points, 1,152-point k-mesh for the density of states): 21 s on 4 vCPUs (AMD EPYC).", "r²SCAN+SOC single point with density of states (10 atoms, 144 k-points, 1,152-point k-mesh for the density of states): 40 s on 16 vCPUs (Intel Xeon).", "Together these used 20 vCPU-minutes."]}}